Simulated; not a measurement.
{"formula": "Cr4GeS8", "space_group": "F-43m", "property": "magnetic ground state among collinear orders", "method": {"name": "r²SCAN", "program": "dft", "known_error": "On insulators without a U in our tests, it told rightly whether a magnet has a net moment or is an antiferromagnet in 124 of 135, missed measured ordered moments by 0.4 μB on average, and gave an order to 9 of 22 that really have none. Its competing phases and elements may have used one too. Put on one zero, their energies agreed within 0.13 meV per atom in nine of ten, but about one magnetic run in fifty ended in another state."}, "notes": ["The moments are spins alone, and a site's is that within a sphere whose radius is about 0.4 of its atom's shortest bond.", "A label such as S1 counts that element's sites, in the structure's order."], "caution": "Some of these results are doubtful; see the notes after them.", "structure": {"cell": {"a": 9.866}, "sites": [["Cr", "16e", 0.385, 0.385, 0.385], ["Ge", "4a", 0, 0, 0], ["S", "16e", 0.1333, 0.1333, 0.1333], ["S", "16e", 0.6201, 0.6201, 0.6201]], "relaxed_in": "r²SCAN", "starting_structure": "a calculated one, made by putting other elements into a structure from the Materials Project or the Crystallography Open Database and relaxing it with the learned potential PET-OMat"}, "values": {"magnetic_order": "antiferromagnetic", "kind_of_order_is_decided_in_this_method": true, "net_moment_μB_per_formula_unit": 0.0, "site_moments_μB": {"Cr": [2.57, -2.57], "S1": [0.05, -0.05]}, "list_of_orders": [{"order": "spins opposed in none of the Cr–Cr pairs at 3.30 Å, 2/3 at 3.73 Å and 2/3 at 6.09 Å", "energy_meV_per_magnetic_atom": -10.0}, {"order": "parallel spins", "energy_meV_per_magnetic_atom": 0}, {"order": "the ground state's order (spins opposed in 2/3 of the Cr–Cr pairs at 3.30 Å, none at 3.73 Å and 2/3 at 6.09 Å)", "energy_meV_per_magnetic_atom": 4.0}, {"order": "spins opposed in 2/3 of the Cr–Cr pairs at 3.30 Å, 2/3 at 3.73 Å and 1/3 at 6.09 Å", "energy_meV_per_magnetic_atom": 10.4}]}, "ground_state": {"method": "r²SCAN", "program": "dft", "energy_above_hull_meV_per_atom": 19}, "notes_on_the_results": {"notes": ["By their coarse meshes of k-points, the list's energies can be several meV off.", "Spins are opposed in 2/3 of the Cr–Cr pairs at 3.21 Å and in none at 3.77 Å. The spins form (100) layers 2.3 to 2.7 Å apart, two up and two down.", "This is the lowest state found from seven collinear starts. The list's distances and energies, per Cr, are from rougher runs with fewer k-points, on the structure relaxed from parallel spins. With the two compared states relaxed and with the full k-points, this state lies 16.6 meV per Cr below parallel spins. The order that is lowest in the list ends 5.9 meV per Cr above this one. The list leaves out further states, from +13.6 up. In the list, the state at 0 is a metal.", "In its magnetic order, a distortion strains the crystal by up to 0.8% and shifts atoms by up to 0.04 Å, which is averaged out in the structure that is given.", "Without a U, the gap in r²SCAN of a compound with moments on an open d shell can be several times too narrow."]}}